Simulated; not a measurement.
{"formula": "Mo3Pt", "space_group": "Pm-3n", "property": "surface energy and work function", "of": {"face": "(1 1 1)", "termination": "half a plane of Pt, with 3 Mo at 0.72 Å beneath it as cut"}, "method": {"name": "r²SCAN on a slab", "program": "dft", "known_error": "In our r²SCAN tests, work functions were 0.2 eV too low on average and up to 0.7 (37 faces of 16 crystals), and five elements' mean surface energies within 21% of measurement; compounds' are untested."}, "notes": ["The surface stress is rough: in our test on one face of a metal, it went from 0.8 to 1.9 N/m with the mesh and the thickness.", "The cut leaves half of one plane on each side, and a face that ends in a whole plane can have very different values.", "The cut breaks 34.9 Mo–Mo (2.49 to 3.05 Å) and 27.9 Mo–Pt (2.79 Å) bonds per nm², for the two new faces together.", "The slab is bare and stoichiometric. A learned potential (PET-OMat) chose its cut and starting positions, from which r²SCAN relaxed it. A reconstruction may have been missed, and no other thickness was tried.", "The values leave out spin–orbit coupling."], "caution": "The crystal's structure or ground state is in some doubt; see the notes after the results.", "values": {"surface_energy_J_per_m2": 2.9, "work_function_eV": 4.32, "tensile_surface_stress_averaged_over_directions_N_per_m": 0.1, "outer_atoms_move_out_from_slab_middle_A": {"Pt": -0.22}}, "structure": {"cell": {"a": 4.985}, "sites": [["Mo", "6c", 0.25, 0, 0.5], ["Pt", "2a", 0, 0, 0]], "relaxed_in": "r²SCAN", "starting_structure": "a calculated one from the Materials Project", "slab": {"atoms": 64, "thickness_A": 11.5, "surface_cell": {"a": 7.05, "b": 12.21, "gamma": 90.0}}}, "ground_state": {"method": "r²SCAN", "program": "dft", "energy_above_hull_meV_per_atom": 70, "magnetic_order": "none"}, "notes_on_the_results": {"notes": ["Another cut of this face gives 2.92 J/m², as the mean of its two sides.", "The remaining notes are on the crystal's structure and ground state.", "Learned potentials relaxed some other structures of this formula and put them higher, and DFT didn't calculate them, so one may still be lower."]}, "run_times": {"this_property": ["The learned potential PET-OMat, first guess at the structure, which DFT may not use (8 atoms): 12 s on 4 vCPUs (Intel Xeon).", "The learned potential PET-OMat, screening and relaxations of candidate slabs, 3 runs (at most 112 atoms): from 45 s (1 face) to 2.2 min (8 faces) on 16 vCPUs (Intel Xeon), summing to 3.7 min.", "r²SCAN relaxation in a fixed cell, 7 runs (cell with vacuum): from 2.7 min (32 atoms, 36 k-points, 7 steps) to 31 min (64 atoms, 18 k-points, 9 steps) on 16 vCPUs, summing to 73 min.", "r²SCAN single point, 10 runs: from 28 s (16 atoms, 832 k-points) to 8.3 min (64 atoms, 40 k-points, cell with vacuum) on 16 vCPUs (AMD EPYC), summing to 23 min.", "r²SCAN single point, 3 runs (8 atoms): from 14 s (1,573 k-points) to 47 s (1,672 k-points) on 4 vCPUs (AMD EPYC), summing to 1.7 min.", "Together these used 26 vCPU-hours.", "These runs were for 7 cuts of its faces together."]}}